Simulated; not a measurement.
{"formula": "MnInTeO6", "space_group": "Pc", "property": "phonon spectrum", "method": {"name": "harmonic phonons by finite displacements in r²SCAN+U", "program": "Our DFT code for the forces and phonopy 4.13 for the interpolation, with our own scripts for the force constants and sums", "known_error": "In our tests of r²SCAN, 11 of 136 crystals with a measured structure had an imaginary mode, and in 7 crystals whose lowest mode was at 20i to 73i cm⁻¹, VASP's lay within 9 cm⁻¹ of it."}, "notes": ["The force constants are from frozen waves at 8 distinct wavevectors, on a superlattice that is at least 9 Å across.", "The LO–TO splitting is from Born charges and ε∞ found by perturbation theory in our DFT code with PBEsol+U, on the crystal as relaxed in PBEsol+U, with a U of 3.9 eV on Mn, so the longitudinal modes and the highest frequency are less sure than the rest.", "The optical frequencies at Γ are without the shift of the longitudinal modes.", "The zone's boundary is listed only where a wave doubles the cell.", "The dispersion's lines are in the reciprocal axes of the conventional cell, and run from Γ up to the wave that doubles the primitive cell. A point with * is interpolated, which is least sure for the lowest branches, and can make a real mode imaginary. At ζ = 0 the longitudinal modes have their shift for that direction. On a superlattice under 10 Å across, a low mode with * can be off by half or more, as one was in our test of HfVGe.", "A negative frequency is an imaginary one.", "Wavevectors q are in the reciprocal axes of the conventional cell.", "The values leave out spin–orbit coupling.", "The remaining notes are on the crystal's structure and ground state.", "In our tests on oxides, the gap in r²SCAN with a U missed measured ones by 0.5 eV on average, and was about as often too wide as too narrow.", "r²SCAN+U can choose the wrong magnetic order, or give one to a crystal that really has none.", "With a U, an order of the d orbitals can distort a crystal far more than it really does."], "caution": "Some of these results are doubtful; see the notes after them.", "structure": {"cell": {"a": 4.721, "b": 4.724, "c": 10.329, "beta": 115.04}, "sites": [["Mn", "2a", 0, 0.2396, 0], ["In", "2a", 0.3366, 0.2671, 0.3326], ["Te", "2a", 0.6701, 0.2392, 0.666], ["O", "2a", 0.016, 0.4121, 0.8322], ["O", "2a", 0.3342, 0.0458, 0.5136], ["O", "2a", 0.3824, 0.4753, 0.1626], ["O", "2a", 0.6484, 0.0468, 0.8238], ["O", "2a", 0.7286, 0.4389, 0.5169], ["O", "2a", 0.9615, 0.0546, 0.1574]], "relaxed_in": "r²SCAN+U (U = 1.7 eV on Mn)", "starting_structure": "a calculated one from the Alexandria database"}, "values": {"has_imaginary_modes": true, "most_imaginary_frequency_cm-1": -27, "most_imaginary_at": "q = (0, 1/2, 0)", "highest_frequency_cm-1": 771, "optical_frequencies_at_gamma_cm-1": [96, 96, 102, 131, 137, 149, 162, 176, 177, 219, 238, 240, 247, 254, 260, 264, 275, 283, 286, 291, 296, 298, 319, 326, 336, 380, 389, 420, 428, 429, 461, 463, 490, 500, 520, 531, 547, 562, 577, 578, 596, 597, 600, 619, 634, 638, 655, 714, 720, 757, 770], "highest_longitudinal_frequency_at_gamma_cm-1": 771, "frequencies_at_zone_boundary_cm-1": {"q = (0, 1/2, 0)": [-27, 58, 102, 112, 129, 138, 154, 155, 161, 162, 172, 177, 199, 200, 223, 226, 234, 242, 253, 261, 272, 286, 294, 297, 305, 308, 338, 348, 352, 357, 386, 396, 431, 452, 467, 483, 501, 510, 519, 519, 525, 539, 589, 594, 612, 626, 638, 649, 683, 695, 728, 742, 758, 767], "q = (1/2, 0, 0)": [-24, 62, 117, 119, 133, 134, 148, 156, 157, 163, 170, 178, 194, 211, 219, 233, 236, 244, 255, 256, 272, 273, 283, 298, 304, 310, 340, 347, 353, 361, 389, 394, 430, 455, 472, 480, 497, 508, 517, 520, 527, 546, 591, 601, 617, 622, 634, 640, 694, 698, 723, 726, 763, 770], "q = (0, 1/2, 1/2)": [39, 39, 117, 117, 134, 134, 152, 152, 157, 157, 177, 177, 203, 203, 226, 226, 240, 240, 257, 257, 267, 267, 288, 288, 309, 309, 348, 348, 357, 357, 387, 387, 440, 440, 476, 476, 507, 507, 523, 523, 533, 533, 593, 593, 617, 617, 641, 641, 690, 690, 737, 737, 760, 760], "q = (1/2, 0, 1/2)": [40, 40, 107, 107, 135, 135, 154, 154, 164, 164, 171, 171, 200, 200, 221, 221, 241, 241, 261, 261, 283, 283, 291, 291, 306, 306, 346, 346, 353, 353, 394, 394, 450, 450, 462, 462, 510, 510, 518, 518, 532, 532, 598, 598, 616, 616, 641, 641, 693, 693, 725, 725, 768, 768], "q = (0, 0, 1/2)": [59, 59, 65, 65, 125, 125, 129, 129, 142, 142, 180, 180, 204, 204, 241, 241, 257, 257, 270, 270, 285, 285, 298, 298, 322, 322, 331, 331, 385, 385, 429, 429, 456, 456, 492, 492, 526, 526, 552, 552, 577, 577, 595, 595, 605, 605, 634, 634, 662, 662, 721, 721, 766, 766], "q = (1/2, 1/2, 0)": [85, 86, 100, 101, 134, 135, 147, 170, 186, 192, 196, 203, 211, 214, 219, 223, 237, 242, 250, 253, 257, 267, 302, 305, 310, 324, 337, 338, 377, 378, 419, 428, 438, 440, 473, 473, 510, 514, 522, 523, 529, 532, 601, 602, 605, 606, 622, 626, 686, 694, 733, 734, 763, 763], "q = (1/2, 1/2, 1/2)": [86, 86, 95, 95, 117, 117, 153, 153, 174, 174, 205, 205, 219, 219, 238, 238, 246, 246, 257, 257, 273, 273, 299, 299, 305, 305, 336, 336, 377, 377, 416, 416, 452, 452, 468, 468, 514, 514, 520, 520, 531, 531, 599, 599, 607, 607, 625, 625, 690, 690, 733, 733, 763, 763]}, "dispersion_cm-1": {"(ζ, 0, 0)": {"ζ = 0": [0, 0, 0, 96, 96, 102, 131, 138, 149, 162, 177, 182, 219, 240, 240, 247, 254, 264, 266, 277, 283, 291, 293, 296, 303, 323, 326, 350, 380, 389, 422, 428, 461, 462, 478, 490, 500, 521, 535, 547, 562, 577, 578, 597, 600, 601, 634, 638, 655, 678, 720, 722, 760, 770], "ζ = 1/4*": [49, 57, 102, 105, 113, 126, 130, 136, 149, 164, 173, 175, 209, 212, 238, 241, 249, 261, 263, 271, 275, 284, 293, 294, 304, 317, 326, 347, 373, 373, 397, 414, 442, 454, 473, 485, 499, 519, 527, 527, 531, 557, 583, 601, 613, 620, 636, 637, 688, 689, 716, 723, 761, 771], "ζ = 1/2": [-24, 62, 117, 119, 133, 134, 148, 156, 157, 163, 170, 178, 194, 211, 219, 233, 236, 244, 255, 256, 272, 273, 283, 298, 304, 310, 340, 347, 353, 361, 389, 394, 430, 455, 472, 480, 497, 508, 517, 520, 527, 546, 591, 601, 617, 622, 634, 640, 694, 698, 723, 726, 763, 770]}, "(0, ζ, 0)": {"ζ = 0": [0, 0, 0, 96, 97, 102, 133, 137, 149, 164, 176, 185, 219, 238, 243, 248, 254, 260, 268, 275, 284, 286, 295, 298, 303, 319, 336, 365, 380, 389, 420, 429, 431, 463, 463, 498, 499, 521, 531, 547, 566, 577, 579, 596, 598, 616, 619, 634, 643, 702, 714, 736, 757, 771], "ζ = 1/4*": [47, 67, 97, 104, 108, 124, 126, 134, 151, 164, 172, 176, 218, 225, 236, 240, 247, 255, 262, 268, 278, 285, 294, 296, 309, 318, 322, 357, 369, 380, 396, 408, 431, 453, 468, 487, 500, 516, 524, 525, 537, 556, 586, 593, 613, 615, 636, 653, 667, 694, 719, 739, 757, 770], "ζ = 1/2": [-27, 58, 102, 112, 129, 138, 154, 155, 161, 162, 172, 177, 199, 200, 223, 226, 234, 242, 253, 261, 272, 286, 294, 297, 305, 308, 338, 348, 352, 357, 386, 396, 431, 452, 467, 483, 501, 510, 519, 519, 525, 539, 589, 594, 612, 626, 638, 649, 683, 695, 728, 742, 758, 767]}, "(0, 0, ζ)": {"ζ = 0": [0, 0, 0, 96, 96, 102, 131, 137, 149, 162, 176, 177, 219, 239, 240, 247, 254, 261, 264, 275, 283, 287, 291, 296, 299, 325, 326, 339, 380, 389, 423, 428, 461, 463, 487, 490, 521, 531, 543, 562, 577, 578, 595, 597, 600, 602, 633, 638, 653, 655, 720, 720, 759, 770], "ζ = 1/4*": [32, 32, 67, 86, 86, 109, 133, 139, 152, 158, 178, 179, 199, 229, 242, 247, 247, 261, 266, 274, 285, 287, 296, 298, 307, 325, 326, 337, 382, 388, 425, 429, 458, 459, 489, 491, 522, 530, 546, 559, 577, 577, 595, 595, 603, 603, 634, 636, 657, 659, 720, 721, 761, 769], "ζ = 1/2": [59, 59, 65, 65, 125, 125, 129, 129, 142, 142, 180, 180, 204, 204, 241, 241, 257, 257, 270, 270, 285, 285, 298, 298, 322, 322, 331, 331, 385, 385, 429, 429, 456, 456, 492, 492, 526, 526, 552, 552, 577, 577, 595, 595, 605, 605, 634, 634, 662, 662, 721, 721, 766, 766]}}, "density_of_states": {"bin_width_cm-1": 40, "percent_of_modes": [0, 2, 5, 8, 7, 6, 10, 8, 5, 5, 3, 5, 5, 6, 4, 6, 2, 4, 4, 3], "percent_imaginary": "<0.1"}, "mean_frequency_cm-1": null, "zero_point_energy_meV_per_atom": null, "vibrational_entropy_J_per_K_mol_atoms": null, "isochoric_heat_capacity_J_per_K_mol_atoms": null}, "ground_state": {"method": "r²SCAN+U", "program": "our DFT code", "energy_above_hull_meV_per_atom": 36, "magnetic_order": "antiferromagnetic", "kind_of_order_is_decided_in_this_method": false}, "notes_on_the_results": {"notes": ["There are imaginary modes at 2 of the 8 wavevectors that were calculated. The lowest calculated mode is 27i cm⁻¹ at q = (0, 1/2, 0). It has 58% of its kinetic energy on O, 24% on Te and 11% on In. O moves furthest. So the crystal would distort at 0 K, unless zero-point motion prevents it. Heat can make such a structure stable, which harmonic phonons can't show.", "The sums over the modes don't count as values, since they need every mode to be real. With every imaginary mode taken as a real one of the same size, the sums over the zone give a mean frequency of 380 cm⁻¹, a zero-point energy of 70.6 meV per atom, and at 298 K an entropy of 18.0 and a heat capacity of 18.5 J/(K·mol of atoms). The lowest gap in the spectrum runs from 702 to 714 cm⁻¹.", "The forces are those of its calculated antiferromagnetic order at 0 K.", "Its d or f orbitals are ordered, and how its modes split depends on which of their states the search found.", "The remaining notes are on the crystal's structure and ground state.", "The crystal's relaxation began in space group P4_2nm with 18 atoms in the primitive cell, and didn't keep that symmetry.", "The magnetic order is undecided, since the lowest states are too close to rank with confidence.", "The gap depends on the order: in r²SCAN+U and on the same k-points, another state, with a net moment of 4.0 μB per formula unit, has a gap that is 0.05 eV narrower."]}, "run_times": {"this_property": ["Our DFT code, r²SCAN+U single point, 245 runs (spin-polarised): from 94 s (36 atoms, 144 k-points) to 5.5 min (72 atoms, 72 k-points) on 16 vCPUs (AMD EPYC), summing to 14 h.", "Our DFT code, PBEsol+U single point, 5 runs (spin-polarised): from 18 s (36 atoms, 24 k-points) to 72 s (36 atoms, 96 k-points) on 16 vCPUs (AMD EPYC), summing to 3.2 min.", "Our DFT code, PBEsol+U search for the lowest filling of the orbitals (36 atoms, 6 k-points, spin-polarised, light settings): 43 s on 4 vCPUs (AMD EPYC).", "Our DFT code, PBEsol+U relaxation (36 atoms, 54 k-points, spin-polarised, 7 steps): 1.8 min on 16 vCPUs (AMD EPYC).", "Our DFT code, PBEsol+U single point with band energies, 3 runs (18 atoms, 180 k-points, spin-polarised): from 23 s (bands at 30 k-points) to 56 s (bands at 262 k-points) on 16 vCPUs (AMD EPYC), summing to 1.9 min.", "Our DFT code, PBEsol+U DFPT permittivity and Born charges with their ground state (18 atoms, 120 k-points, further k-points of its own for the field's response, spin-polarised): 2.8 min on 16 vCPUs (AMD EPYC).", "phonopy, phonon spectrum and thermal properties from given force constants (18 atoms): 13 s on 4 vCPUs (Intel Xeon).", "phonopy, phonon density of states from given force constants (18 atoms): 5 s on 4 vCPUs (Intel Xeon).", "phonopy, phonon dispersion from given force constants (18 atoms): 1 s on 4 vCPUs (Intel Xeon).", "Together these used 225 vCPU-hours."]}}